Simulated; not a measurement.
{"formula": "Sc2Te2.688Se0.312", "space_group": "Fddd", "property": "random alloy", "of": {"alloy": "Sc2(Te1-xSex)3", "x": 0.104}, "method": {"name": "r²SCAN+rVV10 on a special quasirandom cell of 80 atoms, at 0 K and without the entropy of mixing; the gap is HSE06's without spin–orbit coupling, self-consistent on one k-point, plus what a dense mesh adds in the end members, and with degenerate band edges averaged", "program": "The DFT code, and icet 4.0 for the arrangement", "known_error": "In our tests on 27 semiconductors to which it gave under 1 eV, HSE06 missed the measured gap by 0.2 eV on average; in 15 alloys, mostly of tetrahedral semiconductors, its bowing was 0.2 eV off on average."}, "notes": ["The distances are means over each shared site's 4 nearest atoms.", "Se is spread evenly over 2 kinds of site, though real atoms may prefer one.", "The formation energy is relative to hcp Sc (ferromagnetic in r²SCAN+rVV10, unlike the real metal; the moments lower that metal by about 40 meV per Sc atom), trigonal Se and trigonal Te.", "Coordinates of k are in the reciprocal axes of the conventional cell."], "caution": "Some of these results are doubtful; see the notes after them.", "structure": {"origin_choice": 2, "cell": {"a": 8.202, "b": 11.569, "c": 24.516}, "sites": [["Sc", "16g", 0.125, 0.125, 0.0429], ["Sc", "16g", 0.125, 0.125, 0.3748], [{"Te": 0.896, "Se": 0.104}, "16e", 0.3766, 0.125, 0.125], [{"Te": 0.896, "Se": 0.104}, "32h", 0.1242, 0.3749, 0.542]], "relaxed_in": "r²SCAN+rVV10", "starting_structure": "one between the relaxed Sc2Te3 and Sc2Se3, both begun in the structure of Sc2Te3, which is a measured one from the Crystallography Open Database"}, "values": {"band_gap_eV": 0.65, "band_gap_with_spin_orbit_eV": 0.37, "gap_type": null, "valence_top_at": "Γ", "conduction_bottom_at": "Γ", "gaps_to_the_conduction_edge_at_other_points_eV": {"zone-boundary point k = (0, 1, 0)": 0.65}, "bowing_at_this_x_eV": 0.35, "bowing_with_spin_orbit_eV": 0.27, "end_members_gaps_in_this_structure_eV": {"Sc2Te3": 0.6, "Sc2Se3": 1.38}, "mixing_energy_meV_per_atom": 7.4, "interaction_parameter_eV_per_shared_site": 0.131, "formation_energy_eV_per_atom": -1.49, "density_g_per_cm3": 5.23, "volume_Å3_per_atom": 29.08, "volume_above_vegards_law_percent": 0.1, "mean_nearest_neighbour_distances_Å": {"Sc–Te": 2.91, "Sc–Se": 2.74}}, "ground_state": {"method": "r²SCAN+rVV10", "program": "dft", "energy_above_hull_meV_per_atom": 7}, "notes_on_the_results": {"notes": ["The direct and indirect gaps are too close to tell which is the smaller.", "The gap with spin–orbit coupling is HSE06's, less the 0.28 eV that the coupling takes from r²SCAN+rVV10's gap in this cell.", "The structure is the supercell's average, in Sc2Te3's symmetry, and the atoms lie up to 0.23 Å from its sites. A learned potential took the relaxation's first steps, and DFT finished it."]}, "run_times": {"this_property": ["r²SCAN+rVV10 single point, 4 runs (20 atoms): from 9 s (25 k-points, spin-polarised, light settings) to 15 s (96 k-points) on 16 vCPUs (AMD EPYC), summing to 48 s.", "r²SCAN+rVV10 single point, 2 runs (20 atoms, 25 k-points): 12 s (light settings) and 15 s on 4 vCPUs (AMD EPYC).", "r²SCAN+rVV10 relaxation (20 atoms, 32 k-points, 5 steps): 15 s on 16 vCPUs (AMD EPYC).", "r²SCAN+rVV10 single point with band energies, 2 runs (20 atoms, 48 k-points): 13 s (bands at 18 k-points) and 22 s (bands at 63 k-points) on 16 vCPUs.", "r²SCAN+rVV10+SOC single point with band energies (20 atoms, 25 k-points, bands at 9 k-points): 26 s on 16 vCPUs (AMD EPYC).", "r²SCAN+rVV10+SOC single point with density of states (20 atoms, 32 k-points, 256-point k-mesh for the density of states): 72 s on 16 vCPUs (AMD EPYC).", "The learned potential PET-MAD, first guess at the structure, which DFT may not use (20 atoms): 9 s on 4 vCPUs (AMD EPYC).", "r²SCAN+rVV10 single point, 3 runs (20 atoms): from 33 s (32 k-points) to 39 s (25 k-points, spin-polarised) on 4 vCPUs (Intel Xeon), summing to 1.8 min.", "r²SCAN+rVV10 single point, 2 runs (20 atoms, 96 k-points): 18 to 30 s each on 16 vCPUs (Intel Xeon).", "r²SCAN+rVV10 relaxation, 2 runs: 7 s (20 atoms, 48 k-points, 4 steps) and 59 s (80 atoms, 2×2×2 k-mesh, 5 steps) on 16 vCPUs (AMD EPYC).", "r²SCAN+rVV10 single point with band energies, 3 runs: from 9 s (20 atoms, 48 k-points, bands at 54 k-points) to 45 s (80 atoms, 1 k-point, bands at 2 k-points) on 16 vCPUs, summing to 65 s.", "r²SCAN+rVV10 single point with band energies, 2 runs (20 atoms, 4 k-points, bands at 2 k-points): 15 to 16 s each on 4 vCPUs (Intel Xeon).", "The learned potential PET-MAD, relaxations of the shaken end members, with the choice of their supercell (80 atoms): 32 s on 4 vCPUs (AMD EPYC).", "HSE06 single point with band energies, 2 runs (20 atoms, 32 k-points, bands at 2 k-points): 35 to 45 s each on 32 vCPUs (Intel Xeon).", "HSE06 single point with band energies, 2 runs (20 atoms, 4 k-points, bands at 2 k-points): 52 to 89 s each on 16 vCPUs (Intel Xeon).", "icet and the learned potential PET-MAD, search for a special quasirandom structure, and its relaxation to start DFT from (80 atoms): 33 s on 4 vCPUs (AMD EPYC).", "r²SCAN+rVV10+SOC single point with band energies, 3 runs: from 14 s (20 atoms, 4 k-points, bands at 2 k-points) to 46 s (80 atoms, 1 k-point, bands at 1 k-point) on 16 vCPUs, summing to 75 s.", "HSE06 single point with unfolded bands (80 atoms, 1 k-point, bands at 2 k-points): 36 min on 32 vCPUs (Intel Xeon).", "Together these used 23 vCPU-hours.", "Of these, the runs added for a random alloy's supercell (methods run: r²SCAN+rVV10, a learned potential, HSE06, r²SCAN+rVV10+SOC) used 23 vCPU-hours.", "A calculation may also rest on runs that weren't added for it.", "Its runs, timed or not, include those on its pure end members."]}}